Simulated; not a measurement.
{"formula": "NaNdGa4S8", "space_group": "Fddd", "property": "refractive index and optical absorption", "method": {"name": "r²SCAN by independent particles, moved to HSE06's gap, without excitons, local fields, phonons or spin–orbit coupling", "program": "our DFT code", "known_error": "We have no test with 4f electrons held in the core, and in our tests on 54 other crystals with direct gaps over 1.2 eV, it missed the refractive index measured below the gap by 3% on average."}, "notes": ["The 4f electrons of Nd are held in the core, so every transition from or to them is missing, and the real crystal can absorb light below these onsets.", "The onsets share the error of HSE06's gap. In our tests on six semiconductors with 4f electrons in the core, HSE06's gap was narrower than the measured one, mostly an edge of absorption, by 0.35 eV on average and by up to 0.6.", "The remaining notes are on the crystal's structure and ground state.", "Nd is calculated as trivalent, with its 4f electrons held in the core, so their moment and levels are left out. Its PAW file is pslibrary's, regenerated with an added f projector that was set by agreement with VASP.", "The gap in r²SCAN is usually too narrow, but the 4f levels that are left out, above all Pr's and Tb's, can really lie inside a wide gap, and make the real one narrower still."], "structure": {"origin_choice": 2, "cell": {"a": 12.186, "b": 20.318, "c": 20.252}, "sites": [["Na", "16f", 0.125, 0.3716, 0.125], ["Nd", "8a", 0.125, 0.125, 0.125], ["Nd", "8b", 0.125, 0.125, 0.625], ["Ga", "32h", 0.086, 0.2505, 0.3046], ["Ga", "32h", 0.1245, 0.2526, 0.7611], ["S", "32h", 0.0025, 0.2539, 0.4062], ["S", "32h", 0.0039, 0.0846, 0.0022], ["S", "32h", 0.0053, 0.0842, 0.5027], ["S", "32h", 0.0154, -0.0001, 0.669]], "relaxed_in": "r²SCAN", "starting_structure": "a measured one from the Crystallography Open Database"}, "values": {"refractive_index_at_long_wavelengths": 2.3, "electronic_permittivity": 5.29, "refractive_index_at_589_nm": 2.4, "refractive_index_at_589_nm_by_polarisation": {"along a": 2.48, "along b": 2.33, "along c": 2.38}, "birefringence_at_long_wavelengths": 0.131, "birefringence_at_589_nm": 0.151, "abbe_number": 18, "onset_of_direct_absorption_at_1_per_μm_eV": 3.73, "onset_above_band_gap_eV": 0.61, "onset_of_direct_absorption_at_10_per_μm_eV": 4.37, "direct_absorption_at_589_nm_per_μm": 0, "efficiency_of_an_ideal_solar_cell_0.5_μm_thick_by_direct_absorption_percent": 0.5}, "ground_state": {"method": "r²SCAN", "program": "our DFT code", "energy_above_hull_meV_per_atom": 0, "magnetic_order_without_4f_moments": "none"}, "notes_on_the_results": {"notes": ["Every transition is moved up by 0.69 eV, which makes the least direct gap 3.12 eV, as in HSE06. That is also its band gap.", "The transition across r²SCAN's least direct gap, at Γ, is forbidden or nearly so: its Kane energy 2|p|²/m is under 0.01 eV. The first transition at that point whose mean Kane energy is 1 eV or more lies 1.12 eV higher.", "Direct absorption that is under 1 per μm, but can still matter in a thick piece, begins at the least direct gap of 3.12 eV.", "Some polarisation reaches 1 per μm at 3.66 eV, and at 3.96 eV all of them do, a spread of 0.29 eV. By axis, it is first reached at 3.66 eV along a, 3.95 eV along b and 3.96 eV along c.", "Up to 10 eV, the mean ε₂, smoothed by 0.1 eV, has a peak of 9.5 at 6.4 eV.", "Sunlight (AM1.5G) offers 1.3 mA/cm² above the band gap of 3.12 eV, of which a film 500 nm thick on a mirror, with no reflection at its front, absorbs 0.2. With only the radiative loss of a perfect absorber with that gap, a film's efficiency would be 0.5%."]}, "run_times": {"this_property": ["Our DFT code, HSE06 single point with band energies (56 atoms, 4 k-points, bands at 3 k-points): 5.8 min on 32 vCPUs (AMD EPYC).", "Our DFT code, r²SCAN single point with independent-particle optics (56 atoms, 16 k-points, 8-point k-mesh for the optics, 493 bands, k·p interpolation between the k-points): 1.8 min on 16 vCPUs (AMD EPYC).", "Our DFT code, r²SCAN single point with independent-particle optics (56 atoms, 16 k-points, 1 k-point for the optics, 112 empty bands): 62 s on 16 vCPUs (AMD EPYC).", "Together these used 3.8 vCPU-hours."]}}